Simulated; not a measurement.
{"formula": "Cs3ZrOF5", "space_group": "I4mm", "property": "band gap", "method": {"name": "HSE06, without phonons or spin–orbit coupling, but for the values that name the coupling", "program": "dft"}, "notes": ["Coordinates of k are in the reciprocal axes of the conventional cell."], "values": {"band_gap_eV": 6.01, "gap_type": "direct", "valence_top_at": "Γ", "conduction_bottom_at": "Γ", "least_direct_gap_eV": 6.01, "band_gap_with_spin_orbit_eV": 6.0}, "structure": {"cell": {"a": 6.87, "c": 9.818}, "sites": [["Cs", "2a", 0, 0, 0], ["Cs", "4b", 0, 0.5, 0.2372], ["Zr", "2a", 0, 0, 0.4869], ["O", "2a", 0, 0, 0.2966], ["F", "2a", 0, 0, 0.7115], ["F", "8c", 0.2108, 0.2108, 0.5149]], "relaxed_in": "r²SCAN", "starting_structure": "a calculated one from the Alexandria database"}, "ground_state": {"method": "r²SCAN", "program": "dft", "energy_above_hull_meV_per_atom": 36, "band_gap_eV": 5.02, "magnetic_order": "none"}, "notes_on_the_results": {"notes": ["The valence bands are as high at the zone-boundary point k = (0.5, 0.5, 0), to within 0.01 eV.", "The gap with spin–orbit coupling is HSE06's, less the 0.01 eV that the coupling takes from the gap in r²SCAN on this structure."], "on_the_method": {"known_error": "In our tests on 19 crystals other than halides to which it gave over 6 eV, HSE06 missed the measured gap, mostly an edge of absorption, by 0.65 eV on average, and was usually too narrow."}}, "run_times": {"this_property": ["HSE06 single point with band energies (10 atoms, 3×3×3 k-mesh, bands at 4 k-points): 18 s on 16 vCPUs (Intel Xeon).", "r²SCAN+SOC single point with band energies (10 atoms, 75 k-points, with a search for the band edges over many further k-points): 42 s on 16 vCPUs (Intel Xeon).", "Together these used 16 vCPU-minutes.", "Of these, the runs added for a study of the band edges with spin–orbit coupling (methods run: r²SCAN+SOC) used 11 vCPU-minutes.", "A calculation may also rest on runs that weren't added for it."]}}